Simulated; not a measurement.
{"material": "amorphous SiO₂/largely crystalline HfO₂ with an oxide layer of 50% Eu and 50% Lu, at 10.9×10¹⁴ cations/cm²", "family": "thinner and thicker dipole layers between amorphous silica and largely crystalline hafnia", "design": {"dopant": "Eu", "codopant": "Lu", "share": 50, "cations": 12}, "added_cations_1e14_per_cm2": {"Eu": 5.44, "Lu": 5.44}, "method": "Learned potentials made this structure. NEP89 quenched the two films, and PET-MAD relaxed them, and then, with every mass set to 25 u, melted the middle of the stack at 5000 K, held it at 3200 K for 4.5 ps, cooled it to 1400 K in 9 ps and then to 100 K, and relaxed it. r²SCAN in VASP at 420 eV (PAW, Γ point, dipole correction) then relaxed it for up to 12 steps, towards 0.12 eV/Å. Atoms tagged 0 stayed where the potentials put them, and those tagged 2 moved as one body. A threshold shift is the vacuum step of a blank, which is the same stack with a layer of HfO₂, less this stack's. The learned potential is poor for open 4f shells, so it melted Y in place of Eu, and only the DFT relaxation tells the two apart. There Eu is trivalent, with its 4f electrons held in the core, so their levels are left out of the gap. Our DFT code has no PAW file of Eu, Gd or Yb with 4f in the core, so VASP calculated these cells. The undoped ones are our DFT code's. The blank's layer has as many cations as this one. What HSE06 adds to the blank is taken from a blank with eight. No cell was tested for whether bonds still join the silica to the hafnia.", "check_against_measurements": "At this dose the method failed its check. With La, Al and Y, mean shifts from the blank were 0.37 V off, where predicting no shift gives 0.29, though the three came out in the measured order. From the stack with no layer, which wasn't the check's zero, they were 0.20 V off. The measured values were interpolated or scaled from other doses, and the other elements and quantities are unchecked at this one. No measured shift was compared for Eu. No measured shift was compared for Lu.", "limits": "There is no silicon channel, gate metal or fixed charge, and the layer was put at the interface by hand. The potentials have no explicit long-range electrostatics. PET-MAD's energies favour large dipoles more than r²SCAN's do, so it probably exaggerates differences between layers. The slab's free faces can set its gap. The melt's height is fixed by an assumed volume for each oxide, which the added thickness mostly repeats.", "note": "This is one small glass. Its step scatters from glass to glass by 0.6 to 1.2 V, depending on the layer, so only the mean of many is a prediction. A state's shares are of its weight inside VASP's PAW spheres, and another division would give other shares.", "zero_of_the_shifts": "The blank only adds HfO₂ to HfO₂, which should shift nothing, yet its vacuum step lies 0.41 ± 0.05 V from that of the stack with no layer, for an unknown cause. So the zero of these shifts is unsure by about that much, and those from the blank were mostly more negative than the measured ones.", "threshold_shift_of_all_cells_V": {"mean": -0.545, "standard_error": 0.083, "cells": 128, "mean_from_the_stack_with_no_layer": -0.135}, "r2SCAN": {"vacuum_step_hafnia_less_silica_eV": -2.329, "slab_gap_eV": 3.581, "highest_filled_state_shares": {"O": 0.89, "Si": 0.0, "Hf": 0.0, "Eu": 0.0, "Lu": 0.1}, "lowest_empty_state_shares": {"O": 0.14, "Si": 0.0, "Hf": 0.85, "Eu": 0.01, "Lu": 0.0}, "threshold_shift_V": 0.5, "largest_force_left_eV_per_angstrom": 0.257, "dopants": {"Eu": {"effective_coordination_number": 5.88, "oxygen_bond_angstrom": 2.337, "share_of_its_oxygens_on_Si": 0.37, "share_of_its_oxygens_on_Hf": 0.52}, "Lu": {"effective_coordination_number": 4.91, "oxygen_bond_angstrom": 2.166, "share_of_its_oxygens_on_Si": 0.5, "share_of_its_oxygens_on_Hf": 0.42}}, "Si_O_Si_bridges": 39, "oxygens_on_one_Si": 18, "O_O_bonds": 0}, "structure_from_the_learned_potentials": {"cell_angstrom": [10.5, 10.5, 31.0], "elements": "O Si O O O O Si O O O Si O O O Si O O Si O Si O Si O O O Si O Si Si O Si Si O O O O Si O O O O O Si O O O O O Si Si Si Si O O O O O O O O Si O O Si Si Si O O Si O Si O O Hf O Hf Hf Hf Hf O Hf O Hf Hf O O Hf O Hf O Hf O Hf O O Hf O O O Hf O Hf O O O O O O O O O O Hf O O O O O O O O O O O Hf Hf Hf O Hf O O Hf O O O O Hf O Hf O Hf O O O O Eu O Eu Lu Lu O O Lu Eu O Lu O Eu O Lu O O O O Eu Eu O Lu O O O O O O", "tags": "010100001001101001000101011101000010001111011110110101011011111010010011112211221221121212112222111112212221122121222111122212211112121112222121111111111111111111111111111111", "positions_angstrom": [[2.121, 7.28, 5.438], [6.366, 8.498, 10.154], [10.264, 1.556, 8.173], [5.483, 1.648, 15.541], [2.691, 8.242, 7.927], [8.355, 8.876, 6.992], [4.831, 10.38, 6.321], [0.05, 10.174, 6.212], [0.242, 8.708, 11.675], [6.27, 8.581, 8.56], [0.687, 0.964, 6.949], [5.853, 3.661, 13.763], [0.886, 3.891, 12.885], [10.127, 7.461, 5.809], [6.355, 0.189, 12.142], [0.096, 8.623, 8.224], [5.405, 4.219, 6.587], [5.919, 5.638, 10.331], [1.073, 3.748, 7.777], [0.381, 2.865, 8.932], [3.674, 9.359, 5.743], [1.161, 5.32, 13.609], [3.021, 3.514, 5.914], [7.549, 5.692, 10.708], [0.8, 4.905, 5.454], [8.582, 7.791, 17.184], [4.732, 3.971, 16.013], [6.388, 0.345, 16.018], [0.868, 6.426, 6.021], [5.507, 4.323, 11.216], [1.425, 3.586, 6.202], [3.498, 0.993, 8.544], [4.831, 1.484, 5.847], [4.603, 10.494, 7.914], [7.938, 8.228, 10.61], [6.742, 6.724, 6.83], [9.913, 8.779, 6.762], [4.023, 2.496, 8.146], [5.758, 1.732, 12.004], [5.544, 9.875, 13.308], [9.92, 6.276, 11.185], [9.155, 9.275, 17.14], [6.857, 8.356, 7.074], [5.525, 7.192, 10.725], [3.275, 0.872, 10.118], [1.131, 2.734, 10.37], [8.362, 7.211, 13.011], [1.055, 6.288, 7.64], [0.788, 7.261, 11.409], [9.369, 7.166, 14.321], [1.317, 7.613, 8.53], [4.976, 8.758, 14.36], [0.813, 2.128, 5.799], [10.291, 8.484, 14.46], [2.126, 0.716, 7.692], [7.883, 0.461, 15.434], [7.919, 3.345, 12.143], [6.137, 9.443, 6.078], [1.014, 1.075, 12.95], [1.61, 7.184, 10.041], [4.756, 2.907, 14.724], [2.169, 5.049, 14.802], [1.618, 6.493, 12.572], [5.452, 5.758, 7.201], [8.401, 6.908, 11.396], [3.242, 7.932, 6.409], [4.287, 6.706, 6.594], [5.92, 9.894, 10.781], [4.372, 2.923, 6.603], [5.309, 5.519, 8.807], [6.341, 3.262, 12.229], [10.205, 5.787, 14.215], [0.847, 4.808, 17.816], [9.48, 3.538, 21.326], [2.385, 3.443, 23.541], [4.136, 4.858, 24.027], [2.322, 3.742, 21.415], [0.336, 0.615, 20.314], [4.135, 10.105, 24.041], [5.89, 5.97, 23.747], [5.765, 3.468, 21.405], [9.384, 3.44, 23.545], [0.635, 4.855, 24.027], [5.949, 8.47, 21.424], [0.598, 4.69, 21.959], [2.385, 0.718, 23.744], [9.373, 8.429, 21.455], [4.134, 8.731, 25.512], [0.977, 6.53, 18.833], [7.631, 3.482, 25.5], [2.303, 1.019, 17.531], [2.428, 5.024, 19.817], [9.386, 2.189, 25.129], [2.384, 8.692, 23.557], [4.132, 3.486, 25.498], [0.636, 10.103, 24.041], [9.09, 1.651, 20.801], [4.183, 4.795, 21.87], [0.598, 7.498, 20.796], [2.415, 8.644, 21.302], [3.92, 2.334, 21.482], [7.637, 4.855, 24.03], [0.635, 6.29, 25.558], [9.436, 9.647, 19.89], [4.136, 1.046, 25.557], [5.882, 3.445, 23.543], [5.883, 8.693, 23.557], [0.452, 1.009, 18.331], [7.799, 7.261, 21.137], [0.636, 1.045, 25.559], [0.638, 3.484, 25.498], [1.604, 7.196, 17.117], [2.386, 7.436, 25.136], [3.882, 1.791, 18.592], [7.641, 6.289, 25.561], [9.385, 0.712, 23.75], [5.887, 0.718, 23.747], [5.612, 9.759, 19.836], [2.372, 10.38, 20.022], [7.566, 9.771, 21.854], [2.857, 7.624, 19.51], [9.387, 5.968, 23.743], [9.383, 8.689, 23.556], [4.135, 6.291, 25.556], [4.131, 6.098, 20.177], [7.634, 10.103, 24.042], [5.886, 2.193, 25.128], [7.592, 4.288, 21.853], [4.246, 0.771, 20.312], [0.995, 2.434, 20.828], [4.14, 9.913, 21.916], [2.386, 2.194, 25.126], [9.956, 2.578, 15.795], [2.384, 5.97, 23.742], [6.129, 1.936, 20.145], [0.647, 9.849, 21.932], [9.51, 0.788, 16.649], [7.636, 1.044, 25.562], [9.387, 7.436, 25.136], [0.636, 8.731, 25.512], [5.887, 7.438, 25.138], [5.701, 7.249, 19.75], [7.631, 8.73, 25.514], [3.118, 9.744, 17.196], [8.409, 1.921, 17.976], [7.629, 0.401, 19.592], [9.396, 6.851, 18.275], [5.916, 2.787, 17.878], [2.512, 1.91, 11.717], [1.304, 2.409, 14.662], [7.021, 7.553, 17.604], [3.381, 8.757, 14.453], [2.746, 4.929, 16.757], [9.398, 3.913, 17.49], [5.594, 7.281, 14.401], [1.765, 8.799, 15.708], [4.425, 6.35, 17.37], [6.071, 5.901, 15.968], [7.271, 4.6, 17.411], [9.715, 3.952, 11.338], [9.556, 3.685, 9.381], [5.62, 4.566, 19.693], [2.399, 2.688, 16.491], [4.079, 7.409, 21.723], [9.894, 10.145, 12.941], [4.84, 8.498, 17.926], [5.604, 9.424, 15.796], [7.458, 5.949, 19.335], [9.132, 4.502, 19.662], [3.466, 2.475, 13.845], [8.497, 7.004, 15.699], [0.969, 0.362, 15.846], [7.931, 0.189, 12.37], [6.305, 0.484, 17.637]]}, "structure_after_r2SCAN": {"cell_angstrom": [10.5, 10.5, 31.0], "elements": "O Si O O O O Si O O O Si O O O Si O O Si O Si O Si O O O Si O Si Si O Si Si O O O O Si O O O O O Si O O O O O Si Si Si Si O O O O O O O O Si O O Si Si Si O O Si O Si O O Hf O Hf Hf Hf Hf O Hf O Hf Hf O O Hf O Hf O Hf O Hf O O Hf O O O Hf O Hf O O O O O O O O O O Hf O O O O O O O O O O O Hf Hf Hf O Hf O O Hf O O O O Hf O Hf O Hf O O O O Eu O Eu Lu Lu O O Lu Eu O Lu O Eu O Lu O O O O Eu Eu O Lu O O O O O O", "tags": "010100001001101001000101011101000010001111011110110101011011111010010011112211221221121212112222111112212221122121222111122212211112121112222121111111111111111111111111111111", "positions_angstrom": [[2.121, 7.28, 5.438], [6.194, 8.642, 10.14], [10.264, 1.556, 8.173], [5.055, 1.868, 15.505], [2.691, 8.242, 7.927], [8.355, 8.876, 6.992], [4.831, 10.38, 6.321], [0.05, 10.174, 6.212], [0.082, 8.907, 11.563], [6.27, 8.581, 8.56], [0.687, 0.964, 6.949], [5.566, 3.809, 13.734], [0.338, 4.204, 12.91], [10.127, 7.461, 5.809], [5.955, 0.393, 12.027], [0.096, 8.623, 8.224], [5.405, 4.219, 6.587], [5.768, 5.782, 10.336], [1.073, 3.748, 7.777], [0.381, 2.865, 8.932], [3.674, 9.359, 5.743], [0.788, 5.576, 13.645], [3.021, 3.514, 5.914], [7.407, 5.835, 10.715], [0.8, 4.905, 5.454], [8.164, 8.13, 17.146], [4.332, 4.208, 15.918], [5.952, 0.543, 15.917], [0.868, 6.426, 6.021], [5.266, 4.543, 11.25], [1.425, 3.586, 6.202], [3.498, 0.993, 8.544], [4.831, 1.484, 5.847], [4.603, 10.494, 7.914], [7.754, 8.443, 10.674], [6.742, 6.724, 6.83], [9.913, 8.779, 6.762], [4.023, 2.496, 8.146], [5.358, 1.944, 11.881], [4.997, 10.162, 13.125], [9.73, 6.482, 11.139], [8.712, 9.626, 17.113], [6.857, 8.356, 7.074], [5.359, 7.33, 10.699], [3.234, 0.831, 10.108], [1.195, 2.764, 10.326], [8.108, 7.33, 13.0], [1.055, 6.288, 7.64], [0.614, 7.44, 11.373], [9.043, 7.477, 14.336], [1.317, 7.613, 8.53], [4.504, 9.013, 14.176], [0.813, 2.128, 5.799], [9.899, 8.841, 14.377], [2.126, 0.716, 7.692], [7.446, 0.71, 15.358], [7.618, 3.442, 12.065], [6.137, 9.443, 6.078], [0.758, 1.339, 12.848], [1.527, 7.236, 10.074], [4.393, 3.126, 14.655], [1.829, 5.173, 14.772], [1.332, 6.724, 12.636], [5.452, 5.758, 7.201], [8.216, 7.093, 11.389], [3.242, 7.932, 6.409], [4.287, 6.706, 6.594], [5.667, 10.046, 10.666], [4.372, 2.923, 6.603], [5.309, 5.519, 8.807], [6.038, 3.42, 12.195], [9.957, 6.152, 14.415], [0.475, 5.175, 17.696], [9.034, 3.819, 21.197], [1.926, 3.708, 23.411], [3.676, 5.122, 23.897], [1.868, 4.037, 21.292], [-0.096, 0.917, 20.198], [3.676, 10.37, 23.91], [5.43, 6.234, 23.616], [5.314, 3.757, 21.284], [8.925, 3.705, 23.415], [0.176, 5.12, 23.897], [5.536, 8.722, 21.314], [0.144, 4.962, 21.846], [1.926, 0.982, 23.614], [8.97, 8.703, 21.342], [3.675, 8.996, 25.382], [0.564, 6.885, 18.703], [7.172, 3.747, 25.369], [1.849, 1.315, 17.469], [2.006, 5.313, 19.713], [8.927, 2.454, 24.999], [1.925, 8.956, 23.427], [3.672, 3.75, 25.368], [0.177, 10.368, 23.91], [8.672, 1.935, 20.676], [3.736, 5.09, 21.762], [0.194, 7.792, 20.704], [1.985, 8.947, 21.181], [3.464, 2.65, 21.358], [7.178, 5.12, 23.9], [0.176, 6.554, 25.428], [9.062, 9.912, 19.801], [3.676, 1.311, 25.427], [5.423, 3.71, 23.413], [5.424, 8.958, 23.427], [-0.036, 1.339, 18.224], [7.385, 7.568, 20.995], [0.177, 1.31, 25.428], [0.179, 3.749, 25.367], [1.079, 7.66, 17.033], [1.926, 7.701, 25.006], [3.44, 2.065, 18.513], [7.182, 6.554, 25.43], [8.926, 0.977, 23.619], [5.428, 0.983, 23.616], [5.136, 10.019, 19.789], [1.925, 10.684, 19.885], [7.125, 10.032, 21.753], [2.441, 7.93, 19.406], [8.927, 6.232, 23.612], [8.924, 8.954, 23.425], [3.676, 6.555, 25.426], [3.691, 6.388, 20.084], [7.175, 10.368, 23.912], [5.426, 2.458, 24.997], [7.14, 4.56, 21.744], [3.809, 1.073, 20.229], [0.562, 2.738, 20.684], [3.644, 10.226, 21.818], [1.927, 2.459, 24.996], [9.54, 2.859, 15.622], [1.925, 6.234, 23.612], [5.682, 2.189, 20.092], [0.212, 10.144, 21.823], [9.08, 1.103, 16.502], [7.176, 1.309, 25.432], [8.928, 7.7, 25.006], [0.176, 8.996, 25.382], [5.428, 7.703, 25.008], [5.275, 7.492, 19.677], [7.171, 8.994, 25.383], [2.668, 10.095, 17.031], [7.891, 2.228, 17.785], [7.208, 0.618, 19.443], [8.976, 7.162, 18.216], [5.544, 3.063, 17.767], [2.456, 1.888, 11.662], [0.923, 2.668, 14.532], [6.608, 7.874, 17.57], [2.912, 9.031, 14.332], [2.372, 5.093, 16.711], [8.999, 4.268, 17.297], [5.136, 7.546, 14.143], [1.325, 9.164, 15.597], [3.962, 6.609, 17.25], [5.627, 6.213, 15.805], [6.851, 4.959, 17.319], [9.358, 4.185, 11.274], [9.53, 3.662, 9.38], [5.179, 4.84, 19.59], [1.948, 2.957, 16.418], [3.637, 7.712, 21.615], [9.585, 10.42, 12.705], [4.377, 8.843, 17.831], [5.174, 9.637, 15.613], [7.014, 6.236, 19.206], [8.655, 4.769, 19.55], [3.108, 2.706, 13.774], [8.09, 7.369, 15.654], [0.526, 0.684, 15.74], [7.501, 0.406, 12.371], [5.825, 0.594, 17.54]]}, "run_times": ["melt and quench of 2 cells with the learned potential PET-MAD, 64 runs (174 atoms): 2,977 to 5,186 s each on 4 vCPUs (AMD EPYC, Intel Xeon).", "r²SCAN relaxation in VASP, 128 runs (174 atoms): 2,202 to 7,858 s each on 16 vCPUs (AMD EPYC, Intel Xeon).", "HSE06 single point in VASP, 4 runs (174 atoms): 1,638 to 2,605 s each on 16 vCPUs (AMD EPYC, Intel Xeon)."]}